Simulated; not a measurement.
{"material": "amorphous SiO₂/largely crystalline HfO₂ with an oxide layer of 50% Sr and 50% Zr", "family": "dipole layers between amorphous silica and largely crystalline hafnia", "design": {"dopant": "Zr", "codopant": "Sr", "share": 50}, "added_cations_1e14_per_cm2": {"Sr": 3.63, "Zr": 3.63}, "method": "Learned potentials made this structure. NEP89 quenched the two films, and PET-MAD relaxed them, and then, with every mass set to 25 u, melted the middle of the stack at 5000 K, held it at 3200 K for 4.5 ps, cooled it to 1400 K in 9 ps and then to 100 K, and relaxed it. r²SCAN at 500 eV (PAW, Γ point, dipole correction) then relaxed it for up to 12 steps, towards 0.12 eV/Å. Atoms tagged 0 stayed where the potentials put them, and those tagged 2 moved as one body. The undoped stacks' and crystalline oxides' values were calculated beforehand in the DFT code, with the same PAW files. A threshold shift is the vacuum step of a blank, which is the same stack with a layer of HfO₂, less this stack's.", "check_against_measurements": "This method missed its check: for six elements, differences between mean shifts were 0.32 V off, where 0.25 was allowed and predicting no change gives 0.44. That supports a large change's direction, and not its size. The other quantities are unchecked. Measured with Sr alone, in other stacks: the most negative of five caps of unknown dose (Kirsch et al., Applied Physics Letters, 2008), whose shifts were 0.25 to 0.6 V in size (Sivasubramani et al., VLSI Symposium 2007). No measured shift was compared for Zr.", "limits": "There is no silicon channel, gate metal or fixed charge, and the layer was put at the interface by hand. The potentials have no explicit long-range electrostatics. PET-MAD's energies favour large dipoles more than r²SCAN's do, so it probably exaggerates differences between layers. The slab's free faces can set its gap. The melt's height is fixed by an assumed volume for each oxide, which the added thickness mostly repeats.", "note": "This is one small glass. Its step scatters from glass to glass by 0.6 to 1.2 V, depending on the layer, so only the mean of many is a prediction. A state's shares are as the DFT code divides it among the atoms, and another division would give other shares.", "zero_of_the_shifts": "The blank only adds HfO₂ to HfO₂, which should shift nothing, yet its vacuum step lies 0.26 ± 0.05 V from that of the stack with no layer, for an unknown cause. So the zero of these shifts is unsure by about that much, and those from the blank were mostly more negative than the measured ones.", "threshold_shift_of_all_cells_V": {"mean": -0.602, "standard_error": 0.078, "cells": 128, "mean_from_the_stack_with_no_layer": -0.338}, "r2SCAN": {"vacuum_step_hafnia_less_silica_eV": -1.375, "slab_gap_eV": 3.798, "highest_filled_state_shares": {"O": 0.94, "Si": 0.04, "Hf": 0.01, "Sr": 0.02, "Zr": 0.0}, "lowest_empty_state_shares": {"O": 0.46, "Si": 0.0, "Hf": 0.15, "Sr": 0.01, "Zr": 0.38}, "threshold_shift_V": -0.486, "largest_force_left_eV_per_angstrom": 0.819, "dopants": {"Sr": {"effective_coordination_number": 5.17, "oxygen_bond_angstrom": 2.476, "share_of_its_oxygens_on_Si": 0.55, "share_of_its_oxygens_on_Hf": 0.6}, "Zr": {"effective_coordination_number": 5.81, "oxygen_bond_angstrom": 2.097, "share_of_its_oxygens_on_Si": 0.1, "share_of_its_oxygens_on_Hf": 0.9}}, "Si_O_Si_bridges": 44, "oxygens_on_one_Si": 8, "O_O_bonds": 0}, "structure_from_the_learned_potentials": {"cell_angstrom": [10.5, 10.5, 29.0], "elements": "O O O O Si O Si O O O O O Si O O Si Si Si O Si Si O O O Si O Si O O Si O O O Si O O O O O Si Si O O Si O O O O O Si Si O O O O O O Si Si O Si O O O Si Si O O Si O O Si O Hf Hf O O O O O O O O O O O O Hf O O Hf Hf O O O Hf Hf O O Hf O Hf Hf O Hf Hf Hf Hf O O Hf O Hf O O O O O O O O O O Hf O O O O Hf Hf Hf Hf O O O O Hf O Hf O O Hf O O O O O O Sr O O Sr O O O Zr Sr Sr Zr O O Zr O Zr", "tags": "01001111001000010100011011110001001000001110110010001011111100011010110121211222221112211222122211121112112111222212111121112122211212222221211111111111111111111111", "positions_angstrom": [[7.958, 3.794, 7.625], [6.161, 8.526, 9.998], [5.118, 6.359, 5.325], [9.864, 5.05, 6.074], [2.971, 9.591, 9.587], [0.951, 2.813, 9.833], [3.85, 4.991, 10.425], [0.147, 1.178, 14.318], [9.252, 0.925, 7.776], [0.346, 1.408, 5.643], [7.11, 4.378, 12.163], [6.62, 9.999, 7.639], [1.799, 3.466, 8.587], [5.679, 4.941, 7.414], [5.818, 0.955, 5.466], [10.352, 8.315, 12.192], [1.825, 1.175, 6.321], [6.681, 8.625, 13.383], [1.164, 7.209, 6.532], [4.845, 2.131, 6.017], [5.746, 4.946, 5.781], [6.467, 3.546, 9.676], [4.574, 3.844, 11.403], [1.703, 10.051, 6.326], [0.934, 1.264, 10.326], [3.204, 7.702, 13.487], [6.413, 7.05, 10.657], [6.162, 1.874, 11.681], [5.318, 7.782, 7.655], [0.31, 5.913, 7.106], [3.46, 8.271, 5.98], [3.267, 4.0, 9.169], [8.858, 8.914, 8.805], [5.643, 9.071, 8.588], [3.359, 8.726, 10.897], [2.117, 8.838, 8.405], [7.311, 4.863, 5.316], [4.976, 3.59, 5.265], [1.847, 2.175, 7.609], [2.095, 8.552, 6.807], [9.181, 7.43, 9.398], [8.613, 1.492, 12.529], [7.81, 0.479, 10.154], [9.296, 1.217, 6.147], [10.059, 7.113, 13.163], [2.608, 5.644, 11.097], [4.357, 10.012, 8.906], [9.771, 6.56, 8.131], [7.855, 6.65, 9.976], [6.4, 3.652, 8.098], [5.002, 7.804, 6.055], [8.697, 2.614, 5.571], [10.16, 7.766, 10.646], [8.28, 0.032, 5.597], [10.351, 0.219, 9.85], [9.571, 9.726, 12.552], [5.175, 6.05, 10.278], [8.949, 10.499, 9.084], [7.374, 0.792, 11.706], [1.332, 8.952, 12.324], [6.719, 10.214, 6.002], [3.318, 1.574, 5.743], [5.481, 2.404, 7.527], [0.75, 1.369, 11.933], [10.036, 0.756, 12.878], [8.514, 4.124, 6.129], [2.369, 0.543, 10.076], [6.064, 8.851, 5.377], [6.192, 3.486, 11.278], [6.646, 7.381, 12.283], [1.253, 4.799, 7.838], [2.926, 8.92, 12.471], [6.143, 2.32, 21.912], [8.773, 9.082, 19.52], [7.608, 2.318, 23.304], [9.007, 3.394, 15.628], [10.076, 4.134, 20.104], [0.89, 5.82, 21.915], [0.89, 9.325, 21.911], [0.893, 2.323, 21.921], [8.866, 9.333, 21.714], [3.654, 7.574, 23.67], [10.297, 2.439, 18.186], [3.525, 10.326, 13.047], [4.38, 2.069, 14.702], [6.46, 4.066, 23.734], [3.617, 9.334, 21.715], [7.577, 2.172, 16.152], [4.888, 3.988, 20.093], [3.652, 4.072, 23.681], [5.03, 7.568, 22.205], [7.613, 5.817, 23.303], [2.334, 3.795, 19.699], [1.215, 7.573, 23.723], [8.868, 2.321, 21.722], [5.024, 0.57, 22.204], [3.683, 3.661, 15.754], [4.492, 7.661, 19.948], [6.177, 3.677, 16.21], [10.274, 0.573, 22.206], [10.359, 4.276, 13.509], [7.904, 9.521, 16.282], [3.376, 9.577, 19.683], [6.466, 7.568, 23.73], [3.515, 5.558, 19.66], [4.571, 0.099, 14.851], [7.613, 9.322, 23.3], [3.679, 2.25, 19.533], [7.189, 9.242, 18.163], [8.973, 0.603, 16.351], [2.362, 5.82, 23.3], [6.14, 9.32, 21.915], [2.361, 2.322, 23.309], [8.9, 4.072, 23.677], [2.381, 0.779, 19.199], [1.208, 0.57, 23.733], [7.281, 5.905, 17.971], [7.591, 4.103, 19.74], [3.89, 5.604, 15.402], [9.482, 0.475, 19.941], [8.9, 0.57, 23.679], [10.085, 7.555, 19.988], [4.81, 0.538, 20.047], [8.678, 5.818, 19.56], [6.457, 0.57, 23.729], [1.971, 5.981, 18.554], [3.65, 0.573, 23.677], [1.212, 4.074, 23.735], [10.278, 7.573, 22.202], [8.872, 2.416, 19.539], [0.382, 3.115, 14.869], [10.276, 4.07, 22.209], [3.21, 9.874, 15.956], [8.867, 5.823, 21.718], [8.904, 7.574, 23.671], [3.62, 5.818, 21.718], [2.361, 9.325, 23.299], [3.617, 2.325, 21.723], [5.025, 4.067, 22.209], [7.38, 2.231, 18.13], [6.141, 5.816, 21.918], [0.835, 4.154, 18.364], [4.785, 5.698, 18.182], [6.494, 0.402, 15.694], [5.335, 8.745, 14.277], [2.333, 3.551, 14.209], [7.504, 7.507, 19.982], [1.693, 3.524, 16.621], [0.902, 0.34, 17.214], [1.687, 7.435, 16.086], [1.926, 8.768, 18.669], [1.672, 5.791, 13.183], [7.81, 8.411, 14.555], [9.66, 8.811, 17.592], [5.06, 8.115, 16.895], [6.006, 7.432, 18.444], [8.346, 5.484, 13.773], [3.223, 2.144, 12.461], [3.639, 7.601, 15.513], [4.248, 2.916, 17.743], [10.003, 5.68, 17.957], [0.73, 7.421, 17.779], [6.8, 10.023, 12.542], [6.145, 4.108, 18.194]]}, "structure_after_r2SCAN": {"cell_angstrom": [10.5, 10.5, 29.0], "elements": "O O O O Si O Si O O O O O Si O O Si Si Si O Si Si O O O Si O Si O O Si O O O Si O O O O O Si Si O O Si O O O O O Si Si O O O O O O Si Si O Si O O O Si Si O O Si O O Si O Hf Hf O O O O O O O O O O O O Hf O O Hf Hf O O O Hf Hf O O Hf O Hf Hf O Hf Hf Hf Hf O O Hf O Hf O O O O O O O O O O Hf O O O O Hf Hf Hf Hf O O O O Hf O Hf O O Hf O O O O O O Sr O O Sr O O O Zr Sr Sr Zr O O Zr O Zr", "tags": "01001111001000010100011011110001001000001110110010001011111100011010110121211222221112211222122211121112112111222212111121112122211212222221211111111111111111111111", "positions_angstrom": [[7.958, 3.794, 7.625], [6.155, 8.497, 9.985], [5.118, 6.359, 5.325], [9.864, 5.05, 6.074], [2.973, 9.559, 9.58], [0.988, 2.784, 9.844], [3.876, 4.918, 10.354], [0.278, 0.819, 14.248], [9.252, 0.925, 7.776], [0.346, 1.408, 5.643], [7.138, 4.175, 12.198], [6.62, 9.999, 7.639], [1.799, 3.466, 8.587], [5.679, 4.941, 7.414], [5.818, 0.955, 5.466], [10.406, 8.197, 12.123], [1.825, 1.175, 6.321], [6.582, 8.35, 13.289], [1.164, 7.209, 6.532], [4.845, 2.131, 6.017], [5.746, 4.946, 5.781], [6.507, 3.472, 9.67], [4.602, 3.782, 11.359], [1.703, 10.051, 6.326], [0.929, 1.225, 10.311], [3.079, 7.529, 13.377], [6.378, 6.969, 10.528], [6.143, 1.731, 11.651], [5.318, 7.782, 7.655], [0.31, 5.913, 7.106], [3.46, 8.271, 5.98], [3.3, 3.931, 9.113], [8.858, 8.914, 8.805], [5.643, 9.071, 8.588], [3.33, 8.547, 10.783], [2.117, 8.838, 8.405], [7.311, 4.863, 5.316], [4.976, 3.59, 5.265], [1.847, 2.175, 7.609], [2.095, 8.552, 6.807], [9.168, 7.416, 9.365], [8.478, 1.243, 12.815], [7.935, 0.439, 10.256], [9.296, 1.217, 6.147], [10.213, 6.994, 13.107], [2.637, 5.613, 10.98], [4.357, 10.012, 8.906], [9.771, 6.56, 8.131], [7.839, 6.61, 9.891], [6.4, 3.652, 8.098], [5.002, 7.804, 6.055], [8.697, 2.614, 5.571], [10.18, 7.663, 10.593], [8.28, 0.032, 5.597], [10.468, 0.133, 9.707], [9.498, 9.543, 12.433], [5.186, 5.951, 10.116], [8.994, 10.485, 9.085], [7.334, 0.622, 11.774], [1.319, 9.003, 12.213], [6.719, 10.214, 6.002], [3.318, 1.574, 5.743], [5.481, 2.404, 7.527], [0.527, 1.334, 11.871], [9.984, 0.533, 12.873], [8.514, 4.124, 6.129], [2.397, 0.502, 10.17], [6.064, 8.851, 5.377], [6.207, 3.365, 11.26], [6.529, 7.169, 12.161], [1.253, 4.799, 7.838], [2.899, 8.745, 12.351], [5.975, 1.623, 21.581], [8.573, 8.45, 19.228], [7.44, 1.62, 22.974], [9.159, 2.943, 15.56], [9.941, 3.493, 19.776], [0.722, 5.123, 21.584], [0.723, 8.627, 21.581], [0.725, 1.626, 21.591], [8.698, 8.636, 21.383], [3.486, 6.877, 23.34], [10.315, 1.778, 17.929], [3.664, 10.077, 12.868], [4.338, 1.745, 14.509], [6.292, 3.368, 23.403], [3.45, 8.637, 21.384], [7.638, 1.761, 15.75], [4.794, 3.333, 19.751], [3.485, 3.375, 23.351], [4.862, 6.871, 21.874], [7.445, 5.12, 22.973], [2.249, 3.135, 19.352], [1.048, 6.876, 23.393], [8.701, 1.624, 21.392], [4.856, -0.127, 21.873], [3.709, 3.38, 15.532], [4.42, 6.88, 19.729], [6.176, 3.213, 15.879], [10.106, -0.124, 21.876], [10.35, 4.089, 13.42], [7.841, 9.075, 16.06], [3.398, 8.847, 19.068], [6.298, 6.871, 23.399], [3.432, 4.903, 19.337], [4.54, -0.191, 14.718], [7.445, 8.624, 22.97], [3.591, 1.565, 19.171], [6.996, 8.591, 17.84], [8.941, 0.112, 15.974], [2.195, 5.123, 22.97], [5.972, 8.622, 21.584], [2.193, 1.624, 22.978], [8.732, 3.375, 23.347], [2.466, 0.109, 18.517], [1.041, -0.127, 23.402], [7.168, 5.314, 17.675], [7.476, 3.438, 19.43], [3.844, 5.378, 15.196], [9.291, -0.184, 19.611], [8.732, -0.128, 23.348], [9.867, 6.9, 19.657], [4.692, -0.12, 19.734], [8.534, 5.162, 19.247], [6.289, -0.127, 23.399], [1.839, 5.413, 18.337], [3.483, -0.124, 23.347], [1.044, 3.377, 23.405], [10.11, 6.876, 21.871], [8.799, 1.765, 19.193], [0.476, 2.83, 14.648], [10.109, 3.372, 21.879], [3.062, 9.505, 15.63], [8.699, 5.126, 21.387], [8.737, 6.877, 23.34], [3.452, 5.121, 21.387], [2.194, 8.628, 22.968], [3.45, 1.628, 21.392], [4.857, 3.369, 21.878], [7.383, 1.676, 17.717], [5.974, 5.119, 21.588], [0.734, 3.561, 18.09], [4.681, 5.095, 17.811], [6.443, -0.005, 15.509], [5.311, 8.37, 14.302], [2.399, 3.293, 13.94], [7.284, 6.851, 19.706], [1.716, 3.181, 16.345], [0.817, -0.259, 16.739], [1.513, 7.025, 15.89], [1.66, 8.185, 18.6], [1.718, 5.528, 13.076], [7.792, 8.005, 14.328], [9.487, 8.265, 17.313], [4.317, 7.92, 17.341], [5.879, 6.813, 18.215], [8.432, 5.387, 13.669], [3.366, 1.892, 12.249], [3.432, 7.349, 15.416], [4.225, 2.356, 17.414], [9.89, 5.089, 17.674], [0.57, 6.867, 17.628], [6.696, 9.805, 12.516], [6.07, 3.472, 17.897]]}, "run_times": ["melt and quench of 2 cells with the learned potential PET-MAD, 64 runs (164 atoms): 3,184 to 4,962 s each on 4 vCPUs (AMD EPYC, Intel Xeon).", "r²SCAN relaxation, 128 runs (164 atoms): 120 to 1,260 s each on 16 vCPUs (AMD EPYC, Intel Xeon).", "HSE06 single point, 4 runs (164 atoms): 461 to 1,024 s each on 16 vCPUs (AMD EPYC, Intel Xeon)."]}